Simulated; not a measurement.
{"formula": "Cu2CdSnTe4", "space_group": "I-42m", "property": "Pockels effect", "method": {"name": "r²SCAN perturbation theory for χ⁽²⁾, the Raman tensors and the Born charges, and r²SCAN+rVV10 finite displacements for the vibrations at Γ, in a clamped cell at 0 K and at low optical frequency", "program": "The DFT code, with our own scripts for combining those by Veithen, Gonze and Ghosez's formula", "known_error": "The error of these figures isn't known, since our tests against measurement counted no such run."}, "notes": ["The remaining notes are on the crystal's structure and ground state.", "r²SCAN+rVV10 puts Cu's and Ag's filled d levels too high, so such a compound's gap is typically 0.6 to 1.1 eV too narrow, and can close.", "With spin–orbit coupling a gap in r²SCAN+rVV10 is usually too narrow, so it needn't be nearer the real one than the gap without."], "caution": "Some of these results are doubtful; see the notes after them.", "structure": {"cell": {"a": 6.218, "c": 12.3}, "sites": [["Cu", "4d", 0, 0.5, 0.25], ["Cd", "2a", 0, 0, 0], ["Sn", "2b", 0, 0, 0.5], ["Te", "8i", 0.2479, 0.2479, 0.358]], "relaxed_in": "r²SCAN+rVV10", "starting_structure": "a calculated one from the Materials Project"}, "values": {"largest_r_pm_per_V": null, "largest_n3r_pm_per_V": null, "largest_n3r_over_the_permittivity_along_the_field_pm_per_V": null}, "ground_state": {"method": "r²SCAN+rVV10", "program": "dft", "energy_above_hull_meV_per_atom": 12, "magnetic_order": "none"}, "notes_on_the_results": {"notes": ["This run failed a check, so its figures are only in these notes, as calculated, and aren't given as values. In r²SCAN+rVV10 the gap is only 0.19 eV, which is too small for us to rely on a response of third order. In r²SCAN+rVV10 the least direct gap is only 0.19 eV, which is too small for us to rely on a response of third order. The program's own bound on the numerical error of its third-order response, in r²SCAN, stayed over a quarter of the largest entry on the meshes that were tried. In r²SCAN+rVV10 the least direct gap is only 0.19 eV, which is too small for us to rely on the response to a field. The response to a field didn't converge with the k-points. The DFT code puts the error of ε∞ at 12.", "The electrons' response keeps r²SCAN's own gap, which is about 0.2 eV on its k-mesh, though a mesh can miss the band edges. The cell is clamped, as above its acoustic resonances, so the part that a piezoelectric strain adds is left out.", "r in pm/V, with its electrons' and its ions' parts in brackets, and x, y and z along a, b and c: r₄₁ = +18.2 (+17.6, +0.61), r₆₃ = +18.2 (+18.7, −0.54), and symmetry gives the rest.", "The largest coefficient for any polarisation of the light and direction of the field is 21.0 pm/V, for light polarised at θ = 55° from z and φ = 45° from x, and a field at θ = 55° from z and φ = 45° from x. The clamped permittivity along that field is 16.2.", "Of that coefficient, taken as positive, the electrons give +20.7 pm/V and the ions +0.26. The ions' largest parts come from the vibrations at 169 cm⁻¹ (+0.50 pm/V, with its kinetic energy 61% on Cu and 39% on Te), 41 cm⁻¹ (+0.45 pm/V, with 49% on Te, 24% on Cd and 22% on Cu) and 177 cm⁻¹ (−0.40 pm/V, with 50% on Sn and 48% on Te).", "The electrons' refractive index n at low frequency is 3.677 for light polarised across c and 3.793 along it. A field E changes the refractive index n by −n³rE/2.", "The product n³r reaches 1078 pm/V, for about the same light and field as r.", "The ratio of n³r to the clamped permittivity along the field reaches 67.1 pm/V, for about the same light and field as r.", "The k-points, the basis and the real-space grids leave an error of up to about 680% of the largest entry of χ⁽²⁾ or of the Raman tensors. That is the program's own bound, whose part from the k-points was 2 to 25 times the true error in our tests. Where copper's 3d shell is filled, it lies too high in r²SCAN, which tends to make the gap far too narrow, so the electrons' response may be several times too large.", "Spin–orbit coupling, which this response leaves out, closes the crystal's calculated gap, and if it closes the real one these values don't hold."]}, "run_times": {"this_property": ["r²SCAN DFPT Raman tensors and χ⁽²⁾ with their ground state, 2 runs (8 atoms): 40 min (4×4×4 k-mesh, 288-point k-mesh for the field's response in a reduced basis) and 63 min (5×5×5 k-mesh, 640-point k-mesh for the field's response in a reduced basis) on 16 vCPUs.", "r²SCAN+rVV10 finite-difference Γ-point phonons with their ground state (8 atoms, 144 k-points): 8.0 min on 16 vCPUs (Intel Xeon).", "r²SCAN DFPT permittivity and Born charges with their ground state (8 atoms, 144 k-points, 1,152-point k-mesh for the field's response in a reduced basis): 4.9 min on 16 vCPUs (Intel Xeon).", "r²SCAN DFPT permittivity and Born charges with their ground state (8 atoms, 800 k-points, 1,920-point k-mesh for the field's response in a reduced basis): 28 min on 32 vCPUs (AMD EPYC).", "Together these used 46 vCPU-hours."]}}